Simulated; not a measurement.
{"formula": "Sc6Ir5Au", "space_group": "Cmmm", "property": "magnetic moments under pressure", "method": {"name": "r²SCAN, from cells of slightly less and more volume with the shape and atoms relaxed, at 0 K", "program": "dft", "known_error": "In our tests of r²SCAN on three strongly magnetic metals, the net moment's fall with pressure was within 12% of the measured one in two of them, but three times too small in YFe₂, and in 29 crystals whose d ln m/d ln V was 1 or more, another meta-GGA found no magnetic order in half, and typically differed by a factor of two in the rest."}, "notes": ["The values leave out spin–orbit coupling."], "caution": "Some of these results are doubtful; see the notes after them.", "values": {"log_moment_slope_with_log_volume": 3.92, "hydrostatic_bulk_modulus_GPa": 166}, "structure": {"cell": {"a": 4.619, "b": 13.857, "c": 6.385}, "sites": [["Sc", "4k", 0, 0, 0.2449], ["Sc", "8n", 0, 0.3306, 0.2486], ["Ir", "2b", 0.5, 0, 0], ["Ir", "4i", 0, 0.1662, 0], ["Ir", "4j", 0, 0.1666, 0.5], ["Au", "2c", 0.5, 0, 0.5]], "relaxed_in": "r²SCAN", "starting_structure": "a calculated one from the Alexandria database"}, "ground_state": {"method": "r²SCAN", "program": "dft", "energy_above_hull_meV_per_atom": 35, "magnetic_order": "ferromagnetic", "kind_of_order_is_decided_in_this_method": false}, "notes_on_the_results": {"notes": ["With 2% less and more volume (steps of 0.02 in ln V), and the shape and atoms relaxed, in the same magnetic order, the pressure changes by +3.47 and −3.17 GPa, which is a bulk modulus of 166 GPa. Each 1% of volume changes a by 0.33%, b by 0.34% and c by 0.33%.", "The integral of the spin density's size, which is 0.06 μB per atom, changes by −8.07% when squeezed and by +7.59% when stretched, so d ln m/d ln V is 3.92. The net moment changes by −0.020 and +0.015 μB per formula unit.", "Its elastic constants didn't settle whether the structure is mechanically stable, and these results are for it with its symmetry kept.", "The remaining notes are on the crystal's structure and ground state.", "The magnetic order is undecided, since the lowest states are too close to rank with confidence. DFT often gives a metal weak moments that the real one lacks, so this one's may not be real."]}, "run_times": {"this_property": ["r²SCAN relaxation in a fixed cell, 8 runs (12 atoms, 432 k-points, spin-polarised): from 21 s to 81 s (both of those: 3 steps) on 16 vCPUs, summing to 7.1 min."]}}